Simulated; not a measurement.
{"material": "NbGe₂ on O-terminated diamond(110)", "family": "contacts to diamond", "design": {"semiconductor": "diamond", "face": "(110)", "contact": "NbGe2", "termination": "O"}, "name": "NbGe₂ on O-terminated diamond(110)", "semiconductor": "diamond", "semiconductor_face": "(110)", "contact": "NbGe2", "contact_structure": "CrSi₂ type", "contact_space_group": "P6_222", "spin": "none, so any magnetic order is left out", "terminating_element": "O", "segregated_element": null, "method": "Periodic cells of alternating semiconductor and contact, each with two interfaces and its own orientation of the contact, which takes the strain. The learned potential PET-MAD chose each cell's endings and arrangement. Our DFT code then relaxed all but the semiconductor's middle in r²SCAN (PAW, 480 eV). A barrier joins r²SCAN's Fermi level to the bulk's HSE06 band edges through the electrostatic potential in that middle, with spin–orbit coupling in the valence edge. It and the interface energy are means of the cell's two interfaces. The interface energy is against the bulk semiconductor and the strained contact, whose strain energy is the learned potential's, at the chemical potentials given, which are in the middle of any range that is left free, and against the pure element for any added atoms. That with no reservoir has each cell at the potentials that favour it least, of those that the two crystals allow. A relaxation has settled once its forces are under 0.12 eV/Å and the next step promises under 0.03 eV, or once they are under 0.35 eV/Å and two steps have gained under 0.03 eV.", "check_against_measurements": {"summary": "This method failed its comparison with measurements on such contacts. Against published hole barriers of 38 contacts on bare or terminated diamond, it was 0.62 eV off (root mean square), and 0.31 eV too high on average. The difference between two contacts or terminations was 0.66 eV off, which ties with the 0.67 eV of predicting none. Compounds and interface energies are unchecked. That comparison came before terminated faces were made to keep their order, and a rerun of most of those cases was no better. The calculated gap is 5.30 eV, against a measured 5.47 (as quoted by Baumann and Nemanich, Journal of Applied Physics 83, 2072, 1998). So these values are this method's, and aren't known to be a real contact's.", "properties": {}}, "notes": ["with one cell, the barrier is that of the arrangement found, and another search could give a different one", "the interface energy includes the added atoms' binding, against their own gas or crystal, so it can be negative", "every interface is clean and at 0 K; the search lets the outer 3 to 4 Å of each crystal mix, which for a reactive metal can take up most or all of the contact, as that may be only 11 Å thick", "the search is short and can miss the lowest arrangement, and the barriers have no image lowering or band bending", "the k-mesh is shifted to leave out the zone's centre, so states at a band's very edge aren't sampled; a negative barrier means that the Fermi level lies in the band, and its size is rough", "VASP supplied the band edges' small steps from the k-mesh to the true extrema, and the spin–orbit shift", "each face has one terminating atom for each of its outer atoms, and the search favoured arrangements that keep that layer on it under the contact"], "electron_barrier_eV": 3.97, "hole_barrier_eV": 1.33, "hse06_band_gap_eV": 5.3, "interface_energy_J_per_m2": -0.99, "interface_energy_with_no_reservoir_J_per_m2": -0.83, "values_are": "means over the cells", "cells_without_a_result": 0, "barrier_standard_error_eV": 0.52, "barrier_standard_error_is": "from the 0.52 eV by which such a contact's cells usually scatter", "chemical_potentials_against_the_elements_eV": {"C": 0.0, "Nb": -0.49, "Ge": -0.25}, "cells": [{"contact_face": "(10-10)", "contact_strains_percent": [5.1, 1.1], "area_angstrom2": 35.9, "formula": "C112Ge19Nb11O16", "electron_barrier_eV": 3.97, "hole_barrier_eV": 1.33, "interface_energy_J_per_m2": -0.99, "rough_electron_barriers_at_the_semiconductors_upper_and_lower_faces_from_the_field_in_its_middle_eV": [3.88, 4.05], "k_mesh": [6, 4, 1], "largest_force_eV_per_angstrom": 0.314, "relaxation_settled": true, "thickest_mixed_layer_angstrom": 0.0, "contact_atoms": 30, "contact_atoms_over_3.6_angstrom_from_the_semiconductors": 25, "structure_from_the_learned_potential": {"lattice_angstrom": [[5.035, 0.0, 0.0], [0.0, 7.121, 0.0], [-1.336, 2.549, 34.818]], "species": ["Nb", "Ge", "Ge", "Ge", "Nb", "Nb", "Ge", "O", "O", "O", "O", "O", "O", "O", "O", "C", "C", "C", "C", "C", "C", "C", "C", "C", "C", "C", "C", "C", "C", "C", "C", "C", "C", "C", "C", "C", "C", "C", "C", "C", "C", "C", "C", "C", "C", "C", "C", "C", "C", "C", "C", "C", "C", "C", "C", "C", "C", "C", "C", "C", "C", "C", "C", "C", "C", "C", "C", "C", "C", "C", "C", "C", "C", "C", "C", "C", "C", "C", "C", "C", "C", "C", "C", "C", "C", "C", "C", "C", "C", "C", "C", "C", "C", "C", "C", "C", "C", "C", "C", "C", "C", "C", "C", "C", "C", "C", "C", "C", "C", "C", "C", "C", "C", "C", "C", "C", "C", "C", "C", "C", "C", "C", "C", "C", "C", "C", "C", "O", "O", "O", "O", "O", "O", "O", "O", "Nb", "Nb", "Ge", "Ge", "Ge", "Nb", "Ge", "Ge", "Ge", "Nb", "Nb", "Ge", "Ge", "Ge", "Nb", "Ge", "Ge", "Ge", "Nb", "Nb", "Ge", "Ge", "Ge"], "cartesian_positions_angstrom": [[1.251, 6.415, -12.973], [2.509, 4.016, -12.454], [0.006, 1.66, -12.415], [3.773, 6.416, -11.92], [4.889, 3.899, -10.885], [2.666, 1.814, -10.803], [1.248, 6.427, -10.359], [1.248, 4.663, -9.678], [3.765, 4.673, -9.598], [1.238, 1.061, -9.6], [3.82, 1.073, -9.539], [2.466, 2.867, -9.274], [0.009, 2.823, -9.26], [2.564, 6.327, -9.139], [4.984, 6.332, -9.131], [3.776, 4.391, -8.216], [1.256, 4.404, -8.219], [1.261, 0.836, -8.174], [3.781, 0.844, -8.165], [2.513, 3.549, -8.14], [0.002, 3.548, -8.126], [2.522, 7.112, -8.071], [-0.001, 7.115, -8.065], [3.775, 5.348, -6.947], [3.772, 1.8, -6.948], [1.261, 1.793, -6.952], [1.258, 5.349, -6.946], [2.512, 2.664, -6.911], [0.002, 2.657, -6.912], [2.517, 6.217, -6.878], [5.036, 6.216, -6.878], [1.256, 4.437, -5.675], [3.778, 4.441, -5.676], [3.778, 0.885, -5.667], [1.259, 0.879, -5.671], [2.517, 3.554, -5.662], [5.035, 3.548, -5.664], [2.52, 7.111, -5.646], [5.034, 7.105, -5.645], [1.259, 5.34, -4.412], [3.774, 1.783, -4.409], [1.259, 1.779, -4.413], [2.516, 2.673, -4.4], [3.776, 5.342, -4.409], [0.0, 2.672, -4.402], [2.517, 6.232, -4.394], [0.0, 6.23, -4.39], [0.0, 0.0, -3.147], [3.777, 4.451, -3.147], [0.0, 3.561, -3.147], [3.777, 0.89, -3.147], [2.518, 0.0, -3.147], [1.259, 4.451, -3.147], [2.518, 3.561, -3.147], [1.259, 0.89, -3.147], [1.259, 1.78, -1.888], [0.0, 6.231, -1.888], [1.259, 5.341, -1.888], [0.0, 2.67, -1.888], [3.777, 1.78, -1.888], [2.518, 6.231, -1.888], [3.777, 5.341, -1.888], [2.518, 2.67, -1.888], [2.518, 3.561, -0.629], [1.259, 0.89, -0.629], [2.518, 0.0, -0.629], [1.259, 4.451, -0.629], [0.0, 3.561, -0.629], [3.777, 0.89, -0.629], [0.0, 0.0, -0.629], [3.777, 4.451, -0.629], [3.777, 5.341, 0.629], [2.518, 2.67, 0.629], [3.777, 1.78, 0.629], [2.518, 6.231, 0.629], [1.259, 5.341, 0.629], [0.0, 2.67, 0.629], [1.259, 1.78, 0.629], [0.0, 6.231, 0.629], [0.0, 0.0, 1.888], [3.777, 4.451, 1.888], [0.0, 3.561, 1.888], [3.777, 0.89, 1.888], [2.518, 0.0, 1.888], [1.259, 4.451, 1.888], [2.518, 3.561, 1.888], [1.259, 0.89, 1.888], [1.259, 1.78, 3.147], [0.0, 6.231, 3.147], [1.259, 5.341, 3.147], [0.0, 2.67, 3.147], [3.777, 1.78, 3.147], [2.518, 6.231, 3.147], [3.777, 5.341, 3.147], [2.518, 2.67, 3.147], [2.518, 3.555, 4.4], [5.035, 7.115, 4.398], [2.52, 7.115, 4.402], [0.004, 3.555, 4.394], [3.776, 0.887, 4.41], [3.778, 4.445, 4.413], [1.261, 4.45, 4.408], [1.26, 0.884, 4.412], [5.034, 6.238, 5.653], [2.516, 2.675, 5.654], [0.001, 2.677, 5.647], [2.519, 6.232, 5.653], [3.776, 1.788, 5.678], [3.778, 5.346, 5.675], [1.259, 1.783, 5.677], [1.257, 5.346, 5.677], [5.025, 7.136, 6.878], [0.008, 3.571, 6.878], [2.524, 0.01, 6.887], [2.509, 3.567, 6.892], [3.774, 0.886, 6.959], [1.26, 4.445, 6.959], [3.772, 4.429, 6.959], [1.26, 0.866, 6.96], [5.016, 6.24, 8.07], [0.027, 2.674, 8.069], [2.532, 6.24, 8.092], [2.503, 2.673, 8.099], [1.254, 5.433, 8.216], [3.777, 5.388, 8.222], [3.786, 1.873, 8.228], [1.258, 1.815, 8.226], [0.099, 3.496, 9.116], [4.946, 7.059, 9.123], [2.579, 7.049, 9.162], [2.456, 3.486, 9.163], [1.25, 5.26, 9.647], [3.801, 1.711, 9.661], [3.775, 5.197, 9.671], [1.228, 1.621, 9.678], [3.843, 3.474, 10.469], [1.206, 6.98, 10.488], [2.416, 1.798, 12.16], [3.754, 6.668, 12.401], [1.189, 4.179, 12.425], [4.967, 1.844, 13.336], [3.674, 4.276, 13.795], [1.208, 6.554, 13.872], [2.452, 1.846, 14.689], [3.695, 6.569, 15.327], [1.178, 4.224, 15.327], [4.959, 1.834, 16.06], [1.154, 6.578, 16.744], [3.724, 4.209, 16.728], [2.435, 1.841, 17.456], [3.732, 6.564, 18.128], [1.146, 4.222, 18.131], [4.954, 1.834, 18.821], [1.171, 6.614, 19.566], [3.699, 4.177, 19.567], [2.441, 1.832, 20.29], [3.662, 6.557, 20.95], [1.209, 4.222, 20.955]]}, "structure_relaxed_in_r2scan": {"lattice_angstrom": [[5.035, 0.0, 0.0], [0.0, 7.121, 0.0], [-1.331, 2.551, 34.852]], "species": ["Nb", "Ge", "Ge", "Ge", "Nb", "Nb", "Ge", "O", "O", "O", "O", "O", "O", "O", "O", "C", "C", "C", "C", "C", "C", "C", "C", "C", "C", "C", "C", "C", "C", "C", "C", "C", "C", "C", "C", "C", "C", "C", "C", "C", "C", "C", "C", "C", "C", "C", "C", "C", "C", "C", "C", "C", "C", "C", "C", "C", "C", "C", "C", "C", "C", "C", "C", "C", "C", "C", "C", "C", "C", "C", "C", "C", "C", "C", "C", "C", "C", "C", "C", "C", "C", "C", "C", "C", "C", "C", "C", "C", "C", "C", "C", "C", "C", "C", "C", "C", "C", "C", "C", "C", "C", "C", "C", "C", "C", "C", "C", "C", "C", "C", "C", "C", "C", "C", "C", "C", "C", "C", "C", "C", "C", "C", "C", "C", "C", "C", "C", "O", "O", "O", "O", "O", "O", "O", "O", "Nb", "Nb", "Ge", "Ge", "Ge", "Nb", "Ge", "Ge", "Ge", "Nb", "Nb", "Ge", "Ge", "Ge", "Nb", "Ge", "Ge", "Ge", "Nb", "Nb", "Ge", "Ge", "Ge"], "cartesian_positions_angstrom": [[1.238, 6.416, -12.981], [2.482, 4.027, -12.412], [-0.01, 1.665, -12.38], [3.758, 6.436, -12.01], [4.928, 3.923, -10.894], [2.614, 1.788, -10.82], [1.248, 6.422, -10.322], [1.275, 4.652, -9.68], [3.767, 4.673, -9.634], [1.222, 1.058, -9.588], [3.814, 1.042, -9.581], [2.495, 2.847, -9.289], [0.001, 2.828, -9.28], [2.558, 6.314, -9.116], [4.996, 6.312, -9.105], [3.772, 4.397, -8.227], [1.255, 4.401, -8.218], [1.267, 0.835, -8.162], [3.786, 0.839, -8.18], [2.508, 3.546, -8.153], [-0.0, 3.552, -8.144], [2.528, 7.117, -8.065], [0.004, 7.117, -8.055], [3.774, 5.353, -6.953], [3.776, 1.804, -6.964], [1.26, 1.796, -6.957], [1.258, 5.355, -6.955], [2.518, 2.665, -6.917], [0.001, 2.667, -6.916], [2.516, 6.223, -6.872], [5.033, 6.222, -6.87], [1.26, 4.446, -5.685], [3.779, 4.447, -5.679], [3.778, 0.892, -5.677], [1.256, 0.891, -5.668], [2.52, 3.562, -5.669], [5.038, 3.558, -5.666], [2.518, 7.122, -5.648], [5.034, 7.116, -5.643], [1.259, 5.343, -4.412], [3.778, 1.784, -4.413], [1.256, 1.786, -4.408], [2.518, 2.673, -4.409], [3.778, 5.346, -4.408], [-0.002, 2.676, -4.404], [2.519, 6.236, -4.401], [0.0, 6.235, -4.394], [0.0, 0.0, -3.147], [3.777, 4.451, -3.147], [0.0, 3.561, -3.147], [3.777, 0.89, -3.147], [2.518, 0.0, -3.147], [1.259, 4.451, -3.147], [2.518, 3.561, -3.147], [1.259, 0.89, -3.147], [1.259, 1.78, -1.888], [0.0, 6.231, -1.888], [1.259, 5.341, -1.888], [0.0, 2.67, -1.888], [3.777, 1.78, -1.888], [2.518, 6.231, -1.888], [3.777, 5.341, -1.888], [2.518, 2.67, -1.888], [2.518, 3.561, -0.629], [1.259, 0.89, -0.629], [2.518, 0.0, -0.629], [1.259, 4.451, -0.629], [0.0, 3.561, -0.629], [3.777, 0.89, -0.629], [0.0, 0.0, -0.629], [3.777, 4.451, -0.629], [3.777, 5.341, 0.629], [2.518, 2.67, 0.629], [3.777, 1.78, 0.629], [2.518, 6.231, 0.629], [1.259, 5.341, 0.629], [0.0, 2.67, 0.629], [1.259, 1.78, 0.629], [0.0, 6.231, 0.629], [0.0, 0.0, 1.888], [3.777, 4.451, 1.888], [0.0, 3.561, 1.888], [3.777, 0.89, 1.888], [2.518, 0.0, 1.888], [1.259, 4.451, 1.888], [2.518, 3.561, 1.888], [1.259, 0.89, 1.888], [1.259, 1.78, 3.147], [0.0, 6.231, 3.147], [1.259, 5.341, 3.147], [0.0, 2.67, 3.147], [3.777, 1.78, 3.147], [2.518, 6.231, 3.147], [3.777, 5.341, 3.147], [2.518, 2.67, 3.147], [2.516, 3.558, 4.4], [5.034, 7.121, 4.394], [2.52, 7.12, 4.398], [0.005, 3.56, 4.396], [3.777, 0.888, 4.413], [3.778, 4.444, 4.416], [1.261, 4.451, 4.415], [1.26, 0.884, 4.414], [5.032, 6.242, 5.647], [2.518, 2.676, 5.655], [0.002, 2.681, 5.649], [2.52, 6.238, 5.649], [3.779, 1.794, 5.678], [3.777, 5.348, 5.679], [1.258, 1.788, 5.677], [1.257, 5.357, 5.679], [5.026, 7.137, 6.875], [0.009, 3.568, 6.882], [2.524, 0.012, 6.881], [2.509, 3.565, 6.893], [3.773, 0.89, 6.957], [1.26, 4.447, 6.957], [3.773, 4.426, 6.963], [1.261, 0.87, 6.957], [5.012, 6.245, 8.074], [0.028, 2.672, 8.085], [2.535, 6.249, 8.089], [2.5, 2.672, 8.106], [1.257, 5.434, 8.212], [3.774, 5.395, 8.219], [3.782, 1.867, 8.234], [1.26, 1.817, 8.229], [0.09, 3.516, 9.121], [4.949, 7.082, 9.119], [2.574, 7.079, 9.145], [2.45, 3.505, 9.158], [1.254, 5.292, 9.665], [3.794, 1.746, 9.7], [3.777, 5.206, 9.668], [1.238, 1.623, 9.699], [3.828, 3.497, 10.459], [1.216, 6.994, 10.47], [2.42, 1.808, 12.233], [3.741, 6.64, 12.475], [1.159, 4.162, 12.527], [4.949, 1.834, 13.365], [3.66, 4.273, 13.872], [1.191, 6.523, 13.911], [2.435, 1.836, 14.752], [3.686, 6.568, 15.35], [1.164, 4.211, 15.366], [4.944, 1.832, 16.108], [1.131, 6.584, 16.798], [3.716, 4.205, 16.798], [2.426, 1.835, 17.514], [3.71, 6.563, 18.19], [1.133, 4.223, 18.204], [4.943, 1.833, 18.889], [1.168, 6.591, 19.635], [3.68, 4.204, 19.64], [2.422, 1.838, 20.276], [3.649, 6.565, 21.063], [1.196, 4.234, 21.08]]}}], "notes_on_the_results": {"notes": ["the search could add or remove atoms at the chemical potentials given, as if from a reservoir, and the interface energy includes what that gained; had the two crystals been their only source, with pure elements left over, the same cells would give −0.83 J/m², or less if those elements reacted in turn"]}, "run_times": ["structure search with the learned potential PET-MAD (158 atoms): 1,253 s on 16 vCPUs (AMD EPYC).", "r²SCAN relaxation in our DFT code (158 atoms): 279 s on 16 vCPUs (AMD EPYC).", "r²SCAN single point in our DFT code (158 atoms): 371 s on 16 vCPUs (AMD EPYC)."]}